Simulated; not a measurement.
{"formula": "La2CuO4", "space_group": "I4/mmm", "property": "dielectric response", "method": {"name": "PBEsol+U (U = 7 eV on Cu) perturbation theory, at 0 K, in its magnetic order and averaged over that order's domains", "program": "dft", "known_error": "In our tests of PBEsol on magnetic insulators, nearly all with a U, the electronic permittivity was typically 17% above the measured one (17 crystals, whose mean errors ran from 5 to 40%), and the static one typically 15% off, mostly too high, and at worst by about 43% (19, many measured at room temperature)."}, "notes": ["The indices and the reflectance, at normal incidence, hold well below the gap and above the vibrations, and the polarisability is by Clausius and Mossotti's relation. A single permittivity is a mean over directions, and the single index and the reflectance follow from the mean electronic permittivity. The principal indices are listed lowest first, and the birefringence is their spread.", "Tensors have x along a and y in the plane of a and b, and a Born tensor is that of the atom at its site's listed position, with a row for each direction of the field. An element's sites are numbered in the structure's order.", "The listed frequencies are harmonic, at Γ and transverse, with each degenerate set given once. Stability away from Γ wasn't calculated.", "The remaining notes are on the crystal's structure and ground state.", "A measured crystal that otherwise matches it is reported with a distortion to a lower symmetry, which the calculated one lacks.", "r²SCAN can choose the wrong magnetic order, or give one to a crystal that really has none."], "caution": "Some of these results are doubtful; see the notes after them.", "values": {"static_permittivity": null, "electronic_permittivity": 6.24, "ionic_permittivity": null, "refractive_index": 2.5, "principal_refractive_indices": [2.378, 2.555, 2.555], "birefringence": 0.176, "reflectance_below_the_gap": 0.183, "electronic_polarisability_Å3_per_formula_unit": 14.1, "static_permittivity_tensor": null, "electronic_permittivity_tensor": [[6.53, 0, 0], [0, 6.53, 0], [0, 0, 5.66]], "born_charges_e": [{"site": "La", "mean": 4.17, "tensor": [[3.79, 0, 0], [0, 3.79, 0], [0, 0, 4.91]]}, {"site": "Cu", "mean": 1.93, "tensor": [[2.12, 0, 0], [0, 2.12, 0], [0, 0, 1.54]]}, {"site": "O1", "mean": -2.42, "tensor": [[-2.17, 0, 0], [0, -2.67, 0], [0, 0, -2.41]]}, {"site": "O2", "mean": -2.72, "tensor": [[-2.43, 0, 0], [0, -2.43, 0], [0, 0, -3.28]]}], "infrared_active_frequencies_cm-1": [36, 139, 164, 215, 328, 489, 703], "permittivity_that_each_adds": null, "other_optical_frequencies_cm-1": [60, 201, 208, 230, 422], "highest_polar_longitudinal_frequency_cm-1": 732}, "measured": ["Measured on La2CuO4 (Cmce): electronic permittivity 5.", "Measured on La2CuO4 (Cmce): highest zone-centre phonon 684 cm⁻¹ (10 K, infrared reflectance with Kramers-Kronig analysis)."], "structure": {"cell": {"a": 3.778, "c": 13.206}, "sites": [["La", "4e", 0, 0, 0.3613], ["Cu", "2a", 0, 0, 0], ["O", "4c", 0, 0.5, 0], ["O", "4e", 0, 0, 0.1849]], "relaxed_in": "r²SCAN", "starting_structure": "a calculated one from the Materials Project"}, "ground_state": {"method": "r²SCAN", "program": "dft", "energy_above_hull_meV_per_atom": 29, "magnetic_order": "antiferromagnetic"}, "notes_on_the_results": {"notes": ["Perturbation theory here doesn't take r²SCAN with spin, so the crystal was relaxed again in PBEsol+U, with a U of 7 eV on Cu. These results are for that crystal, and the structure that is given is the one from which it began. The new cell is 1.5% smaller, and its gap on the k-mesh is 1.43 eV.", "The static permittivity is too unsure to count as a result. It rests on a polar vibration so soft, at 36 cm⁻¹, that a small error in the forces would change it by more than a fifth. As calculated, the static permittivity would be 368 in the plane of a and b and 31.4 along c, with a mean of 256. The polar vibrations' mean frequency, weighted by what each adds and taken over inverse squares, is only roughly 37 cm⁻¹.", "The lowest optical vibration's kinetic energy is 88% O and 12% La, and the highest one's 85% O and 15% Cu.", "With so narrow a gap the electronic permittivity can be far off.", "Whether it has a gap depends on its magnetic state, since it is a metal in at least one other that was tried.", "The structure's symmetry forbids piezoelectricity.", "The remaining notes are on the crystal's structure and ground state.", "The crystal lies 29 meV per atom above another structure of this formula, one from the Materials Project in space group I4/mmm too but with its atoms arranged differently.", "Without a U, the gap in r²SCAN of a compound with moments on an open d shell can be several times too narrow."]}, "run_times": {"this_property": ["PBEsol+U single point, 5 runs (14 atoms, spin-polarised): from 5 s (36 k-points, light settings) to 17 s (200 k-points) on 4 vCPUs (AMD EPYC), summing to 44 s.", "PBEsol+U search for the lowest filling of the orbitals, 2 runs (14 atoms, 3×3×3 k-mesh, spin-polarised, light settings): 4 s each on 4 vCPUs (AMD EPYC).", "PBEsol+U relaxation (14 atoms, 75 k-points, spin-polarised, 7 steps): 35 s on 16 vCPUs (AMD EPYC).", "PBEsol+U single point with band energies (14 atoms, 200 k-points, bands at 64 k-points, spin-polarised): 18 s on 16 vCPUs (AMD EPYC).", "PBEsol+U single point with band energies, 2 runs (14 atoms, 200 k-points, spin-polarised): 14 s (bands at 10 k-points) and 17 s (bands at 19 k-points) on 4 vCPUs (AMD EPYC).", "PBEsol+U DFPT Γ-point phonons, permittivity and Born charges with their ground state (14 atoms, 96 k-points, 8×8×8 k-mesh for the field's response in a reduced basis, spin-polarised): 12 min on 16 vCPUs (AMD EPYC).", "Together these used 3.5 vCPU-hours."]}}